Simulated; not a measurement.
{"formula": "CaIn8Bi6", "space_group": "R-3", "property": "orbital make-up of the electronic states", "method": {"name": "r²SCAN+rVV10, with Löwdin's projections of the states", "program": "our DFT code", "known_error": "In our tests on 61 crystals, our DFT code and VASP agreed within 0.05 eV on a centre and 1 point on a share nine times in ten, but another choice of orbitals often changes a share by 10 to 60% of itself, and typically moves a centre by 0.1 eV, or by 0.3 for an early metal's d and 0.7 for a metal's p."}, "notes": ["Our DFT code projects the states on free atoms' orbitals, made orthogonal by Löwdin's method, and our own script averages over energy, so counts and shares are approximate.", "A shell's centre is the mean energy of the middle 80% of its filled states, over all its element's atoms, and its marks are the means around their 10% and 90% points. Its count includes its share of the bonds, so a formally empty shell has one too.", "Energies are from the Fermi level, and states are counted down to −17 eV. A shell may have gaps between its marks, so its centre is a mean and needn't be a level. Weight in a distant band can pull a mark far out, and the centre too.", "Densities of states are of both spins, and are converged to about 5%, except beside narrow peaks and in dips. Those at the Fermi level are averaged over about 0.1 eV, so beside a steep edge they take in its tail.", "The rest of the states lies in shells that aren't named, such as most elements' outer s, or in no orbital, as between the atoms. Most metals' empty p shells aren't projected on, so their neighbours' counts and shares take in part of that weight.", "The empty d shell of Ca is projected on for the shares, and not for the counts.", "The d shell of Ca is wide enough to take in part of the neighbours' states, so its weight at the Fermi level can be too high.", "These states are calculated without spin–orbit coupling, which would split Bi 6p and In 5p."], "values": {"filled_shells": {"In 5s": {"electrons_per_atom": 1.5, "centre_eV": -4.7, "lower_mark_eV": -7.6, "upper_mark_eV": -0.9}, "In 5p": {"electrons_per_atom": 1.6, "centre_eV": null, "lower_mark_eV": null, "upper_mark_eV": -0.8}, "Bi 6s": {"electrons_per_atom": 1.7, "centre_eV": -10.97, "lower_mark_eV": -11.9, "upper_mark_eV": -5.9}, "Bi 6p": {"electrons_per_atom": 3.4, "centre_eV": -2.88, "lower_mark_eV": -6.0, "upper_mark_eV": -1.0}}, "states_at_the_fermi_level_per_eV_per_atom": 0.4, "mean_states_per_eV_per_atom_in_ranges_from_the_fermi_level": {"−1.5 to 0 eV": 0.45, "−0.3 to 0 eV": 0.32, "0 to 0.3 eV": 0.36, "0 to 1.5 eV": 0.4}, "shares_at_the_fermi_level_percent": {"In 5p": 35, "In 5s": 27, "Bi 6p": 25, "Bi 6s": 5, "Ca 3d": 3, "the rest": 4}, "states_at_the_fermi_level_per_eV_per_atom_of_its_element": {"Ca 3d": 0.17, "In 5s": 0.2, "In 5p": 0.27, "Bi 6s": 0.055, "Bi 6p": 0.25}}, "structure": {"cell": {"a": 8.835, "c": 21.39}, "sites": [["Ca", "3a", 0, 0, 0], ["In", "6c", 0, 0, 0.3337], ["In", "18f", 0.0012, 0.3245, 0.1175], ["Bi", "18f", 0.0001, 0.341, 0.9277]], "relaxed_in": "r²SCAN+rVV10", "starting_structure": "a calculated one from the Alexandria database"}, "ground_state": {"method": "r²SCAN+rVV10", "program": "our DFT code", "energy_above_hull_meV_per_atom": 69, "magnetic_order": "none"}, "notes_on_the_results": {"notes": ["Part of In 5p lies far down, among the s bands, which pull its lower mark down to −11.3 eV, and can pull its centre too, which comes out at −3.80 eV, so neither is given as a value.", "Within 1.5 eV of the Fermi level the density of states, per eV and atom and averaged over about 0.1 eV, is highest (0.74) at −1.45 eV. Within 1.5 eV of the Fermi level it is lowest (0.20) at −0.30 eV."]}, "run_times": {"this_property": ["Our DFT code, r²SCAN+rVV10 single point with density of states, 2 runs (15 atoms, 5×5×5 k-mesh, 9×9×9 k-mesh for the density of states): 36 to 40 s each on 16 vCPUs (AMD EPYC).", "Of these, the runs added for the analysis of the shells (methods run: r²SCAN+rVV10) used 11 vCPU-minutes.", "Of these, the runs added for the analysis of the Fermi level (methods run: r²SCAN+rVV10) used 9.6 vCPU-minutes.", "A calculation may also rest on runs that weren't added for it."]}}